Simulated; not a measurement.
{"series": "Ions by the loss of C5Me5 from Ga(C5Me5)Meₙ, in the gas", "what_changes": "the number of Me ligands, n", "about": "These values are gathered from the members' own records, and the series may have further members that aren't given here. A pair of members is compared in the methods that have both. The methods disagree on it if two put it in opposite orders, each by more than any stated margin, and it's otherwise too close to tell if one is within that margin. Signs are counted likewise. A percentage is null where the mean size is within the margin. Agreement between methods doesn't show that they're right.", "quantities": [{"quantity": "the threshold at 0 K of dissociative attachment, with the electron on what is lost, in eV", "methods_and_checks": ["A threshold is the least energy that an electron has to bring for the parts at rest, with no barrier or resonance calculated, and a negative one means that the step gives out energy. Single points in PySCF, in a triple-zeta basis with diffuse functions (quadruple zeta for CCSD(T)), on ωB97X-D3(BJ) structures, with a shared spin–orbit shift and, unless the value is vertical, zero-point energy. A member may never have been made. Each ion has the lowest form that any start reached. Other isomers weren't searched for, and may lie lower. Thresholds of attachment aren't checked against measurements."], "members": [{"member": "e⁻ + Ga(C5Me5) → Ga + C5Me5⁻", "ωB97M-V": 2.08, "PBE0-D3(BJ)": 2.1, "r²SCAN-D4": 2.12, "B2GP-PLYP-D3(BJ)": 2.23}, {"member": "e⁻ + Ga(C5Me5)Me → GaMe + C5Me5⁻", "ωB97M-V": -0.24, "PBE0-D3(BJ)": -0.09, "r²SCAN-D4": -0.01, "B2GP-PLYP-D3(BJ)": -0.08}, {"member": "e⁻ + Ga(C5Me5)Me2 → GaMe2 + C5Me5⁻", "ωB97M-V": 1.41, "PBE0-D3(BJ)": 1.4, "r²SCAN-D4": 1.35, "B2GP-PLYP-D3(BJ)": 1.56}], "agreement": {"margin": 0.05, "all methods": {"on_each_member's_sign": {"agree": 2, "disagree": 0, "too_close_to_tell": 1}, "on_each_pair's_order": {"agree": 3, "disagree": 0}}, "PBE0-D3(BJ) against ωB97M-V": {"on_each_member's_sign": {"agree": 3, "disagree": 0}, "on_each_pair's_order": {"agree": 3, "disagree": 0}, "mean_difference": 0.0533, "mean_absolute_difference_as_percent_of_the_mean_size": 4.8, "mean_absolute_difference_in_changes_between_members_as_percent_of_their_mean_size": 6.9}, "r²SCAN-D4 against ωB97M-V": {"on_each_member's_sign": {"agree": 2, "disagree": 0, "too_close_to_tell": 1}, "on_each_pair's_order": {"agree": 3, "disagree": 0}, "mean_difference": 0.07, "mean_absolute_difference_as_percent_of_the_mean_size": 8.8, "mean_absolute_difference_in_changes_between_members_as_percent_of_their_mean_size": 12.5}, "B2GP-PLYP-D3(BJ) against ωB97M-V": {"on_each_member's_sign": {"agree": 3, "disagree": 0}, "on_each_pair's_order": {"agree": 3, "disagree": 0}, "mean_difference": 0.153, "mean_absolute_difference_as_percent_of_the_mean_size": 12.3, "mean_absolute_difference_in_changes_between_members_as_percent_of_their_mean_size": 0.4}}}, {"quantity": "the threshold at 0 K of dissociative ionisation, in eV", "methods_and_checks": ["A threshold is the least energy that an electron has to bring for the parts at rest, with no barrier or resonance calculated, and a negative one means that the step gives out energy. Single points in PySCF, in a triple-zeta basis with diffuse functions (quadruple zeta for CCSD(T)), on ωB97X-D3(BJ) structures, with a shared spin–orbit shift and, unless the value is vertical, zero-point energy. A member may never have been made. Each ion has the lowest form that any start reached. Other isomers weren't searched for, and may lie lower. The check that follows covers only the members that are marked as within it. On 16 measured thresholds of dissociative ionisation (of halomethanes, three hydrides and three carbonyls), ωB97M-V is off by a mean of 0.25 eV (2.1%), which passes the limit of 3% that was set beforehand, as do its trends."], "members": [{"member": "e⁻ + Ga(C5Me5) → Ga⁺ + C5Me5 + 2 e⁻", "ωB97M-V": 9.25, "PBE0-D3(BJ)": 9.33, "r²SCAN-D4": 9.44, "B2GP-PLYP-D3(BJ)": 9.49}, {"member": "e⁻ + Ga(C5Me5)Me → GaMe⁺ + C5Me5 + 2 e⁻", "ωB97M-V": 8.83, "PBE0-D3(BJ)": 8.82, "r²SCAN-D4": 8.87, "B2GP-PLYP-D3(BJ)": 8.99}, {"member": "e⁻ + Ga(C5Me5)Me2 → GaMe2⁺ + C5Me5 + 2 e⁻", "ωB97M-V": 8.56, "PBE0-D3(BJ)": 8.5, "r²SCAN-D4": 8.51, "B2GP-PLYP-D3(BJ)": 8.74}], "agreement": {"margin": 0.05, "all methods": {"on_each_member's_sign": {"agree": 3, "disagree": 0}, "on_each_pair's_order": {"agree": 3, "disagree": 0}}, "PBE0-D3(BJ) against ωB97M-V": {"on_each_member's_sign": {"agree": 3, "disagree": 0}, "on_each_pair's_order": {"agree": 3, "disagree": 0}, "mean_difference": 0.00333, "mean_absolute_difference_as_percent_of_the_mean_size": 0.6, "mean_absolute_difference_in_changes_between_members_as_percent_of_their_mean_size": 20.3}, "r²SCAN-D4 against ωB97M-V": {"on_each_member's_sign": {"agree": 3, "disagree": 0}, "on_each_pair's_order": {"agree": 3, "disagree": 0}, "mean_difference": 0.06, "mean_absolute_difference_as_percent_of_the_mean_size": 1.1, "mean_absolute_difference_in_changes_between_members_as_percent_of_their_mean_size": 34.8}, "B2GP-PLYP-D3(BJ) against ωB97M-V": {"on_each_member's_sign": {"agree": 3, "disagree": 0}, "on_each_pair's_order": {"agree": 3, "disagree": 0}, "mean_difference": 0.193, "mean_absolute_difference_as_percent_of_the_mean_size": 2.2, "mean_absolute_difference_in_changes_between_members_as_percent_of_their_mean_size": 11.6}}}, {"quantity": "the threshold at 0 K of dissociative attachment, with the electron on what remains, in eV", "methods_and_checks": ["A threshold is the least energy that an electron has to bring for the parts at rest, with no barrier or resonance calculated, and a negative one means that the step gives out energy. Single points in PySCF, in a triple-zeta basis with diffuse functions (quadruple zeta for CCSD(T)), on ωB97X-D3(BJ) structures, with a shared spin–orbit shift and, unless the value is vertical, zero-point energy. A member may never have been made. Each ion has the lowest form that any start reached. Other isomers weren't searched for, and may lie lower. Thresholds of attachment aren't checked against measurements."], "members": [{"member": "e⁻ + Ga(C5Me5) → Ga⁻ + C5Me5", "note": "One determinant may give only part of the spin–orbit lowering of the free Ga⁻, so thresholds that produce it may be too high.", "ωB97M-V": 3.16, "PBE0-D3(BJ)": 2.96, "r²SCAN-D4": 2.86, "B2GP-PLYP-D3(BJ)": 3.37}, {"member": "e⁻ + Ga(C5Me5)Me2 → GaMe2⁻ + C5Me5", "ωB97M-V": 1.7, "PBE0-D3(BJ)": 1.71, "r²SCAN-D4": 1.63, "B2GP-PLYP-D3(BJ)": 1.94}], "agreement": {"margin": 0.05, "all methods": {"on_each_member's_sign": {"agree": 2, "disagree": 0}, "on_each_pair's_order": {"agree": 1, "disagree": 0}}, "PBE0-D3(BJ) against ωB97M-V": {"on_each_member's_sign": {"agree": 2, "disagree": 0}, "on_each_pair's_order": {"agree": 1, "disagree": 0}, "mean_difference": -0.095, "mean_absolute_difference_as_percent_of_the_mean_size": 4.3, "mean_absolute_difference_in_changes_between_members_as_percent_of_their_mean_size": 14.4}, "r²SCAN-D4 against ωB97M-V": {"on_each_member's_sign": {"agree": 2, "disagree": 0}, "on_each_pair's_order": {"agree": 1, "disagree": 0}, "mean_difference": -0.185, "mean_absolute_difference_as_percent_of_the_mean_size": 7.6, "mean_absolute_difference_in_changes_between_members_as_percent_of_their_mean_size": 15.8}, "B2GP-PLYP-D3(BJ) against ωB97M-V": {"on_each_member's_sign": {"agree": 2, "disagree": 0}, "on_each_pair's_order": {"agree": 1, "disagree": 0}, "mean_difference": 0.225, "mean_absolute_difference_as_percent_of_the_mean_size": 9.3, "mean_absolute_difference_in_changes_between_members_as_percent_of_their_mean_size": 2.1}}}]}